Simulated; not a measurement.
{"formula": "Cu5Sn", "space_group": "Cmmm", "property": "electric field gradients and quadrupole couplings", "method": {"name": "r²SCAN", "program": "dft", "known_error": "In our tests on 74 crystals, 83 quadrupole couplings of various elements lay typically 10% from the measured ones, and within 25% four times in five, though small ones can be far off."}, "notes": ["The gradients are for atoms at rest. Vzz is the tensor's principal value of largest size. A coupling is the size of eQVzz/h, for the isotope's tabulated quadrupole moment Q (Stone, IAEA, INDC(NDS)-0833, 2021). A site's number counts its element's sites in the structure's order.", "Spin–orbit coupling is left out, which can move the gradients at and beside Sn. In our tests it moved some heavy elements' by next to nothing, and Bi's in Bi₂Se₃ by over half.", "The remaining notes are on the crystal's structure and ground state.", "r²SCAN puts grey tin, the reference for Sn, about 0.1 eV per atom too far below white tin, the metal (against the real difference in Mehl et al., arXiv:2010.07168). So a metal's formation energy can be about 0.1 eV too high for each Sn atom, as our fit to measured intermetallics also finds, with a wide scatter. That changes its energy above the hull only where elemental Sn is a competing phase."], "caution": "Some of these results are doubtful; see the notes after them.", "structure": {"cell": {"a": 3.842, "b": 10.754, "c": 3.818}, "sites": [["Cu", "2a", 0, 0, 0], ["Cu", "4i", 0, 0.3244, 0], ["Cu", "4j", 0, 0.1727, 0.5], ["Sn", "2c", 0.5, 0, 0.5]], "relaxed_in": "r²SCAN", "starting_structure": "a calculated one from the Alexandria database"}, "values": {"sites": {"Cu1": {"Vzz_1e21_V_per_m2": -2.27, "asymmetry": 0.07, "Vzz_axis": "along b", "isotope": "63Cu", "quadrupole_coupling_size_MHz": 12.1, "highest_NQR_line_MHz": 6.03}, "Cu2": {"Vzz_1e21_V_per_m2": -1.89, "asymmetry": 0.29, "Vzz_axis": "along a", "isotope": "63Cu", "quadrupole_coupling_size_MHz": 10.0, "highest_NQR_line_MHz": 5.09}, "Cu3": {"Vzz_1e21_V_per_m2": -2.11, "asymmetry": 0.52, "Vzz_axis": "along c", "isotope": "63Cu", "quadrupole_coupling_size_MHz": 11.2, "highest_NQR_line_MHz": 5.84}, "Sn": {"Vzz_1e21_V_per_m2": 2.21, "asymmetry": 0.65}}}, "ground_state": {"method": "r²SCAN", "program": "dft", "energy_above_hull_meV_per_atom": 51, "magnetic_order": "none"}, "notes_on_the_results": {"notes": ["By Löwdin's projections, Cu1's d orbitals hold 9.77 electrons, and dxy + dx²−y² − (dxz + dyz)/2 − dz² is −0.04, with z along the axis of Vzz; Cu2's d orbitals hold 9.78 electrons, and dxy + dx²−y² − (dxz + dyz)/2 − dz² is −0.02, with z along the axis of Vzz; Cu3's d orbitals hold 9.78 electrons, and dxy + dx²−y² − (dxz + dyz)/2 − dz² is −0.02, with z along the axis of Vzz. These counts move charge from anions to cations, so they compare only between sites with like neighbours, and to about 0.03 electron. A positive imbalance makes Vzz more positive, but uneven p orbitals, which aren't counted, often outweigh it.", "At Sn, a coarser mesh of k-points may change the gradient by up to a quarter, or by 0.04 × 10²¹ V/m² where it is small.", "The remaining notes are on the crystal's structure and ground state.", "Another structure of this formula, one from our own calculations in space group P-62m, lies 9 meV per atom below the crystal."]}, "run_times": {"this_property": ["r²SCAN single point with electric field gradients (6 atoms, 4,992 k-points): 34 s on 16 vCPUs (Intel Xeon).", "r²SCAN single point with electric field gradients (6 atoms, 2,304 k-points): 56 s on 4 vCPUs (Intel Xeon).", "r²SCAN single point (6 atoms, 1,200 k-points): 57 s on 4 vCPUs (Intel Xeon).", "Together these used 17 vCPU-minutes."]}}